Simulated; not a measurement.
{"formula": "CrIrI6", "space_group": "C2", "property": "magnetic ground state among collinear orders", "method": {"name": "r²SCAN+U+rVV10 (U = 1 eV on Cr)", "program": "dft", "known_error": "On oxides and halides with a U in our tests, it told rightly whether a magnet has a net moment or is an antiferromagnet in 158 of 184, missed measured ordered moments by 0.3 μB on average, and gave an order to 10 of 11 that really have none. Its competing phases and elements may have used any of our builds. Put on one zero, their energies agreed within 0.13 meV per atom in nine of ten, but about one magnetic run in fifty ended in another state."}, "notes": ["The moments are spins alone, and a site's is that within a sphere whose radius is about 0.4 of its atom's shortest bond.", "A label such as I1 counts that element's sites, in the structure's order.", "The values with spin–orbit coupling rest on a further run, with no atom moved and the spins started along c. All the others leave it out.", "In our tests on five chlorides and bromides, the gap in r²SCAN with a U was up to 1.5 eV too narrow."], "caution": "Some of these results are doubtful; see the notes after them.", "structure": {"cell": {"a": 6.857, "b": 11.869, "c": 6.95, "beta": 108.1}, "sites": [["Cr", "2a", 0, 0, 0], ["Ir", "2a", 0, 0.3332, 0], ["I", "4c", 0.2209, 0.1698, 0.2351], ["I", "4c", 0.2438, 0.4892, 0.2324], ["I", "4c", 0.2467, 0.3408, 0.7681]], "relaxed_in": "r²SCAN+U+rVV10 (U = 1 eV on Cr)", "starting_structure": "a calculated one from the Open Quantum Materials Database"}, "values": {"magnetic_order": "ferromagnetic", "kind_of_order_is_decided_in_this_method": false, "net_moment_μB_per_formula_unit": 3.0, "magnetisation_T": 0.13, "site_moments_μB": {"Cr": 3.16, "I1": -0.05, "I2": -0.05, "I3": -0.05}, "with_spin_orbit": {"sizes_of_spin_moments_μB": {"Cr": 3.18}, "net_spin_moment_μB_per_formula_unit": 3.02}, "without_it_on_the_same_k_points": {"sizes_of_spin_moments_μB": {"Cr": 3.16}, "net_spin_moment_μB_per_formula_unit": 3.0}, "list_of_orders": [{"order": "parallel spins", "energy_meV_per_magnetic_atom": 0}, {"order": "spins opposed in none of the Cr–Cr pairs at 6.85 Å and all at 6.95 Å", "energy_meV_per_magnetic_atom": 0.2}, {"order": "spins opposed in 1/3 of the Cr–Cr pairs at 6.85 Å and none at 6.95 Å", "energy_meV_per_magnetic_atom": 0.7}, {"order": "spins opposed in 2/3 of the Cr–Cr pairs at 6.85 Å and none at 6.95 Å", "energy_meV_per_magnetic_atom": 1.7}]}, "ground_state": {"method": "r²SCAN+U+rVV10", "program": "dft", "energy_above_hull_meV_per_atom": 11}, "notes_on_the_results": {"notes": ["By their coarse meshes of k-points, the list's energies can be several meV off.", "The magnetic order is undecided, since the lowest states are too close to rank with confidence. One of them has opposed spins and no net moment, and the values are for another.", "This is the lowest state found from seven collinear starts. The list's distances and energies, per Cr, are from rougher runs with fewer k-points, on the structure relaxed from parallel spins. With the full k-points, and relaxed only where that promised a gain, the best other state lies 0.3 meV per Cr higher. The gap depends on the order: in r²SCAN+U+rVV10 and on the same k-points, another state, with opposed spins and no net moment, has a gap that is 0.13 eV wider. The list leaves out further states, from +2.6 up."]}}